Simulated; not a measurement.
{"formula": "K2PdS2", "space_group": "Immm", "property": "surface energy and band edges", "of": {"face": "(0 1 1)", "termination": "K, with S at 0.52 Å beneath it as cut"}, "method": {"name": "r²SCAN on a slab, with HSE06 for the band edges that are marked so", "program": "dft", "known_error": "In our tests on ten faces, ionisation energies were on average 0.4 eV off in HSE06 and 0.8 in r²SCAN, and up to 1.1 and 1.7 too low (MgO), and seven faces' affinities 0.3 and 0.4 eV off on average, and up to 0.9 and 1.2; the surface energy is untested."}, "notes": ["The cut breaks 18.8 K–S (3.25 Å) bonds per nm², for the two new faces together.", "The slab is bare and stoichiometric. A learned potential (PET-OMat) chose its cut and starting positions, from which r²SCAN relaxed it, with its middle held. A reconstruction may have been missed.", "The remaining notes are on the crystal's structure and ground state.", "The gap in r²SCAN is typically 20 to 30% too narrow, by our tests."], "caution": "The crystal's structure or ground state is in some doubt; see the notes after the results.", "values": {"surface_energy_J_per_m2": 0.33, "ionisation_energy_eV": 3.47, "electron_affinity_eV": 2.17, "ionisation_energy_hse06_eV": 4.09, "electron_affinity_hse06_eV": 1.86, "gap_at_face_eV": 1.3, "tensile_surface_stress_averaged_over_directions_N_per_m": 0.5, "outer_atoms_move_out_from_slab_middle_A": {"K": -0.14}}, "structure": {"cell": {"a": 3.614, "b": 7.143, "c": 9.363}, "sites": [["K", "4i", 0, 0, 0.3085], ["Pd", "2b", 0, 0.5, 0.5], ["S", "4g", 0, 0.2172, 0]], "relaxed_in": "r²SCAN", "starting_structure": "a calculated one from the Materials Project", "slab": {"atoms": 20, "thickness_A": 22.7, "surface_cell": {"a": 3.61, "b": 6.16, "gamma": 72.9}}}, "ground_state": {"method": "r²SCAN", "program": "dft", "energy_above_hull_meV_per_atom": 0, "magnetic_order": "none"}, "notes_on_the_results": {"notes": ["The remaining notes are on the crystal's structure and ground state.", "Learned potentials relaxed some other structures of this formula and put them higher, and DFT didn't calculate them, so one may still be lower."]}, "run_times": {"this_property": ["The learned potential PET-OMat, first guess at the structure, which DFT may not use (5 atoms): 10 s on 4 vCPUs (AMD EPYC).", "The learned potential PET-OMat, screening and relaxations of candidate slabs, 3 runs (at most 128 atoms): from 34 s (1 face) to 1.7 min (13 faces) on 16 vCPUs (AMD EPYC), summing to 2.9 min.", "r²SCAN relaxation in a fixed cell, 5 runs (cell with vacuum): from 11 s (20 atoms, 15 k-points, 2 steps) to 24 s (30 atoms, 21 k-points, 5 steps) on 16 vCPUs (AMD EPYC), summing to 72 s.", "r²SCAN relaxation in a fixed cell (15 atoms, 15 k-points, cell with vacuum, 5 steps): 24 s on 4 vCPUs (AMD EPYC).", "r²SCAN single point, 10 runs: from 6 s (5 atoms, 108 k-points) to 24 s (20 atoms, 24 k-points, cell with vacuum) on 4 vCPUs (AMD EPYC), summing to 2.5 min.", "r²SCAN single point, 2 runs (cell with vacuum): 9 s (20 atoms, 36 k-points) and 15 s (30 atoms, 24 k-points) on 16 vCPUs (AMD EPYC).", "r²SCAN single point with band energies, 3 runs (cell with vacuum): from 21 s (25 atoms, 18 k-points, bands at 26 k-points) to 32 s (30 atoms, 24 k-points, bands at 21 k-points) on 16 vCPUs (AMD EPYC), summing to 81 s.", "r²SCAN single point with band energies, 2 runs (5 atoms, bands at 1 k-point): 7 s (81 k-points) and 8 s (135 k-points) on 4 vCPUs (AMD EPYC).", "HSE06 single point with band energies (5 atoms, 135 k-points, bands at 7 k-points): 10 s on 16 vCPUs (AMD EPYC).", "HSE06 single point, 3 runs (cell with vacuum): from 16 s (15 atoms, 8 k-points) to 39 s (20 atoms, 10 k-points) on 16 vCPUs (AMD EPYC), summing to 75 s.", "Together these used 2.2 vCPU-hours.", "These runs were for 3 cuts of its faces together."]}}